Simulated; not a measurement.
{"formula": "Au5In2Sb2", "space_group": "P-1", "property": "relaxed structure and formation energy", "method": {"name": "r²SCAN", "program": "dft", "known_error": "On compounds other than oxides and halides in our tests, it missed measured formation enthalpies by 0.06 eV per atom and volumes by 1.6% on average. Its competing phases and elements may have used any of our builds. Put on one zero, their energies agreed within 0.13 meV per atom in nine of ten, but about one magnetic run in fifty ended in another state."}, "notes": ["The values with spin–orbit coupling rest on a further run, with no atom moved. All the others leave it out.", "The hull is built from a list of measured and predicted phases of these elements, in the same method. Most of those were relaxed by a learned potential and then loosely by DFT, which in a few left the potential's cell as it was.", "In our tests the cohesive energies of 22 transition metals missed by 0.4 eV per atom on average, and a compound carries its elements' errors in proportion.", "The states at the Fermi level are averaged over about 0.1 eV.", "A label such as Au1 counts that element's sites, in the structure's order.", "The crystal's structure is within 0.1 Å of space group C2/m.", "The formation energy is relative to fcc Au, tetragonal In and rhombohedral Sb.", "Our list of phases has no other structure of this formula, so none was compared."], "caution": "Some of these results are doubtful; see the notes after them.", "structure": {"cell": {"a": 4.11, "b": 6.877, "c": 8.644, "alpha": 116.71, "beta": 90.51, "gamma": 107.23}, "sites": [["Au", "1a", 0, 0, 0], ["Au", "2i", 0.341, 0.6814, 0.2248], ["Au", "2i", 0.3275, 0.6557, 0.5483], ["In", "2i", 0.3241, 0.6491, 0.8823], ["Sb", "2i", 0.0137, 0.0271, 0.3265]], "relaxed_in": "r²SCAN", "before_relaxation": {"source": "a calculated one from the Alexandria database", "space_group": "P-1", "cell": {"a": 3.945, "b": 7.201, "c": 8.157, "alpha": 109.21, "beta": 96.03, "gamma": 100.96}, "sites": [["Au", "1a", 0, 0, 0], ["Au", "2i", 0.1358, 0.6873, 0.147], ["Au", "2i", 0.2861, 0.6435, 0.4924], ["In", "2i", 0.4719, 0.614, 0.8366], ["Sb", "2i", 0.097, 0.0765, 0.3555]]}}, "values": {"formation_energy_eV_per_atom": -0.103, "energy_above_hull_meV_per_atom": 45, "cohesive_energy_eV_per_atom": 3.1, "band_gap_eV": 0.0, "states_at_fermi_level_per_eV_per_atom": 0.36, "unenhanced_sommerfeld_coefficient_mJ_per_K2_per_mol_of_atoms": 0.86, "density_g_per_cm3": 11.78, "volume_Å3_per_atom": 22.84, "magnetic_order": "none", "formation_energy_with_spin_orbit_eV_per_atom": -0.099, "band_gap_with_spin_orbit_eV": 0.0, "states_at_fermi_level_with_spin_orbit_per_eV_per_atom": 0.37, "dimensions_of_bonding": 3, "is_polar": false, "nearest_neighbours_Å": {"Au–Au": 2.73, "Au–Sb": 2.74, "Au–In": 2.81}, "neighbours": {"Au1": "2 Sb at 2.74 Å and 4 In at 2.89 Å", "Au2": "3 In (2 at 2.81 and 1 at 2.87 Å), 2 Sb at 2.87 and 2.88 Å and 1 Au at 2.88 Å", "Au3": "3 Au (1 at 2.73, 1 at 2.74 and 1 at 2.88 Å), 2 Sb at 2.75 and 2.76 Å and 1 In at 2.91 Å", "In": "6 Au at 2.81 to 2.91 Å [octahedron, angles 88 to 94°]", "Sb": "5 Au at 2.74 to 2.88 Å and 1 Sb at 3.18 Å"}, "shortest_distances_of_other_pairs_Å": {"In–Sb": 3.92, "In–In": 3.99}, "lowest_mixture_of_other_formulas": [{"formula": "Au2InSb", "space_group": "P-6m2", "share_of_atoms": 0.889, "formation_energy_eV_per_atom": -0.167, "structure_is_by_analogy": true}, {"formula": "Au", "share_of_atoms": 0.111}], "energy_above_that_mixture_meV_per_atom": 45}, "notes_on_the_results": {"notes": ["DFT reaches this structure both by itself and after a learned potential has taken the relaxation's first steps. No distortion of lower symmetry was looked for, except any that an order of spins or orbitals brings, so the crystal may be unstable against one.", "The crystal's relaxation moved far from the starting structure.", "No lower state came from starting with parallel or opposed spins."]}, "run_times": {"relaxation_and_ground_state": ["The learned potential PET-MAD, first guess at the structure, which DFT may not use (9 atoms): 13 s on 4 vCPUs (Intel Xeon).", "r²SCAN single point, 5 runs (9 atoms): from 19 s (54 k-points, spin-polarised) to 41 s (160 k-points, light settings) on 4 vCPUs (Intel Xeon), summing to 2.6 min.", "r²SCAN single point, 18 runs (light settings): from 7 s (9 atoms, 192 k-points) to 40 s (9 atoms, 160 k-points, spin-polarised) on 16 vCPUs (Intel Xeon), summing to 7.0 min.", "r²SCAN relaxation, 8 runs (9 atoms): from 16 s (84 k-points, 6 steps) to 1.7 min (192 k-points, 11 steps) on 16 vCPUs (Intel Xeon), summing to 6.2 min.", "r²SCAN single point with band energies (9 atoms, 240 k-points, bands at 594 k-points): 25 s on 16 vCPUs (Intel Xeon).", "r²SCAN single point with density of states (9 atoms, 105 k-points, 840-point k-mesh for the density of states): 11 s on 16 vCPUs (Intel Xeon).", "r²SCAN+SOC single point with density of states (9 atoms, 105 k-points, 840-point k-mesh for the density of states): 59 s on 16 vCPUs (Intel Xeon).", "Together these used 4.1 vCPU-hours."]}}